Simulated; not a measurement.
{"material": "amorphous SiO₂/largely crystalline HfO₂ with an oxide layer of 50% Ga and 50% Tc", "family": "dipole layers between amorphous silica and largely crystalline hafnia", "design": {"dopant": "Ga", "codopant": "Tc", "share": 50}, "added_cations_1e14_per_cm2": {"Ga": 3.63, "Tc": 3.63}, "method": "Learned potentials made this structure. NEP89 quenched the two films, and PET-MAD relaxed them, and then, with every mass set to 25 u, melted the middle of the stack at 5000 K, held it at 3200 K for 4.5 ps, cooled it to 1400 K in 9 ps and then to 100 K, and relaxed it. r²SCAN at 500 eV (PAW, Γ point, dipole correction) then relaxed it for up to 12 steps, towards 0.12 eV/Å. Atoms tagged 0 stayed where the potentials put them, and those tagged 2 moved as one body. The undoped stacks' and crystalline oxides' values were calculated beforehand in the DFT code, with the same PAW files. A threshold shift is the vacuum step of a blank, which is the same stack with a layer of HfO₂, less this stack's. In trials with Tc alone, no chain of bonds joined the silica to the hafnia in 8 of 11 cells. The shift of such a cell is that of two separate faces with the oxide between them, and not of a bonded gate stack.", "check_against_measurements": "This method missed its check: for six elements, differences between mean shifts were 0.32 V off, where 0.25 was allowed and predicting no change gives 0.44. That supports a large change's direction, and not its size. The other quantities are unchecked. No measured shift was compared for Ga. No measured shift was compared for Tc.", "limits": "There is no silicon channel, gate metal or fixed charge, and the layer was put at the interface by hand. The potentials have no explicit long-range electrostatics. PET-MAD's energies favour large dipoles more than r²SCAN's do, so it probably exaggerates differences between layers. The slab's free faces can set its gap. The melt's height is fixed by an assumed volume for each oxide, which the added thickness mostly repeats.", "note": "This is one small glass. Its step scatters from glass to glass by 0.6 to 1.2 V, depending on the layer, so only the mean of many is a prediction. A state's shares are as the DFT code divides it among the atoms, and another division would give other shares.", "zero_of_the_shifts": "The blank only adds HfO₂ to HfO₂, which should shift nothing, yet its vacuum step lies 0.26 ± 0.05 V from that of the stack with no layer, for an unknown cause. So the zero of these shifts is unsure by about that much, and those from the blank were mostly more negative than the measured ones. This layer's mean shift is negative from the blank and positive from the stack with no layer, so the calculation doesn't show which way it moves a threshold.", "threshold_shift_of_all_cells_V": {"mean": -0.066, "standard_error": 0.079, "cells": 108, "mean_from_the_stack_with_no_layer": 0.228}, "r2SCAN": {"vacuum_step_hafnia_less_silica_eV": -3.027, "slab_gap_eV": 0.969, "highest_filled_state_shares": {"O": 0.95, "Si": 0.05, "Hf": 0.0, "Tc": 0.0, "Ga": 0.0}, "lowest_empty_state_shares": {"O": 0.49, "Si": 0.0, "Hf": 0.02, "Tc": 0.48, "Ga": 0.01}, "threshold_shift_V": 1.434, "largest_force_left_eV_per_angstrom": 0.09, "dopants": {"Ga": {"effective_coordination_number": 4.08, "oxygen_bond_angstrom": 1.852, "share_of_its_oxygens_on_Si": 0.25, "share_of_its_oxygens_on_Hf": 0.5}, "Tc": {"effective_coordination_number": 4.11, "oxygen_bond_angstrom": 1.733, "share_of_its_oxygens_on_Si": 0.12, "share_of_its_oxygens_on_Hf": 0.29}}, "Si_O_Si_bridges": 44, "oxygens_on_one_Si": 8, "O_O_bonds": 0}, "structure_from_the_learned_potentials": {"cell_angstrom": [10.5, 10.5, 30.0], "elements": "O O O Si O O Si O O Si Si Si O O Si Si O Si O Si O Si Si Si O O Si O Si O O O Si Si O O Si O O Si O O Si O O O O O O O O O O Si O Si Si O O Si O O O O O O O O Si O O O O O O O Hf Hf Hf Hf Hf Hf O Hf O Hf O O O O Hf O Hf O O O Hf O O Hf O O O O O O Hf Hf O O O O Hf Hf O O O O O O O O O O Hf O O O O O Hf Hf Hf Hf O Hf O Hf O O O O O Hf O O O O Tc O O O Ga O O Ga O O O Ga Tc O O Ga O O Tc Tc O O O O", "tags": "1001000010000011101111011111001000101000010000101111001100011000011101012112222121111112122211222211221111112121212121112122212122112222121212211111111111111111111111111111", "positions_angstrom": [[0.464, 1.319, 12.033], [1.394, 6.51, 7.293], [8.62, 4.161, 5.036], [0.614, 6.697, 10.937], [8.257, 10.079, 8.575], [5.277, 7.773, 5.507], [3.845, 8.242, 6.075], [9.301, 0.424, 6.474], [5.639, 8.548, 9.638], [4.896, 7.31, 8.786], [1.675, 0.043, 8.661], [8.517, 4.153, 8.164], [9.757, 8.275, 7.207], [2.667, 0.768, 7.624], [7.032, 9.468, 9.764], [6.692, 1.703, 10.805], [5.577, 2.406, 11.793], [6.628, 7.547, 6.361], [4.362, 6.238, 9.854], [1.874, 0.652, 11.765], [3.98, 2.239, 9.722], [7.466, 7.644, 14.764], [4.367, 3.67, 6.078], [4.462, 6.888, 14.207], [7.999, 8.757, 10.866], [0.043, 5.208, 11.157], [8.937, 4.915, 11.212], [10.3, 7.765, 11.868], [2.022, 5.938, 5.91], [6.277, 7.185, 7.928], [3.32, 8.087, 14.318], [3.202, 4.806, 5.944], [3.911, 0.792, 6.614], [8.727, 9.536, 7.125], [6.528, 2.583, 9.406], [3.847, 7.892, 7.679], [8.656, 7.779, 11.971], [3.892, 2.138, 5.656], [4.679, 3.568, 7.668], [0.535, 7.675, 8.013], [0.061, 2.708, 6.204], [8.791, 3.755, 12.298], [7.195, 4.681, 5.706], [7.486, 8.92, 6.293], [1.434, 8.998, 8.257], [0.747, 5.16, 5.194], [3.761, 1.544, 16.242], [3.81, 9.864, 5.833], [0.154, 7.095, 9.443], [6.214, 0.243, 10.314], [5.895, 7.618, 14.351], [3.036, 1.74, 12.093], [7.202, 4.192, 7.244], [10.064, 4.243, 5.855], [8.156, 6.254, 11.716], [3.638, 5.861, 11.298], [5.148, 2.332, 8.596], [7.341, 6.294, 5.645], [0.371, 0.977, 8.46], [4.05, 2.69, 11.28], [2.054, 0.075, 10.247], [2.702, 7.331, 5.321], [9.688, 4.899, 7.306], [8.979, 2.593, 8.28], [5.714, 4.137, 5.228], [2.202, 6.627, 11.21], [4.36, 6.356, 12.66], [8.399, 4.703, 9.673], [9.943, 1.676, 7.328], [8.112, 1.356, 11.393], [5.21, 1.019, 7.609], [6.493, 4.183, 17.242], [9.964, 0.973, 24.964], [3.787, 0.436, 18.663], [6.9, 7.289, 20.842], [1.215, 3.366, 22.948], [2.967, 4.783, 23.43], [1.215, 2.121, 24.536], [8.22, 7.365, 24.539], [4.367, 5.464, 17.381], [6.467, 4.784, 23.429], [8.273, 5.85, 20.31], [5.909, 6.73, 17.286], [8.12, 8.921, 20.85], [2.116, 4.866, 16.819], [10.25, 0.716, 19.407], [8.124, 6.629, 18.431], [8.226, 8.615, 22.957], [8.455, 1.566, 19.149], [1.216, 5.894, 23.149], [9.968, 10.029, 23.442], [1.218, 8.615, 22.956], [1.022, 3.552, 20.818], [9.826, 4.637, 21.331], [9.971, 8.662, 24.919], [2.966, 8.664, 24.912], [8.216, 2.118, 24.534], [2.964, 3.416, 24.905], [4.877, 8.808, 19.481], [4.713, 3.802, 20.632], [9.965, 3.414, 24.91], [4.715, 0.645, 23.146], [9.693, 7.36, 20.704], [0.674, 8.076, 14.546], [6.47, 10.028, 21.352], [2.852, 4.464, 21.345], [4.668, 7.362, 20.834], [3.052, 8.957, 18.163], [4.718, 5.898, 23.141], [0.885, 5.042, 19.314], [6.464, 3.415, 24.9], [2.678, 7.325, 20.783], [2.964, 10.032, 23.439], [6.869, 8.383, 17.797], [2.971, 6.221, 24.958], [6.722, 4.564, 21.326], [8.218, 0.642, 23.15], [10.067, 2.062, 21.002], [7.987, 6.196, 15.264], [8.139, 9.402, 18.966], [2.966, 0.975, 24.961], [0.588, 7.162, 17.453], [1.214, 0.643, 23.151], [4.713, 3.371, 22.946], [6.466, 10.032, 23.438], [6.095, 2.14, 20.598], [6.468, 6.221, 24.957], [8.216, 4.027, 19.328], [8.222, 3.366, 22.948], [8.219, 5.894, 23.146], [8.038, 2.772, 20.885], [4.656, 0.367, 20.594], [4.714, 2.121, 24.53], [4.719, 7.368, 24.536], [9.967, 6.219, 24.962], [9.968, 4.781, 23.434], [2.139, 9.888, 12.835], [1.218, 7.366, 24.541], [3.508, 2.083, 20.632], [6.469, 8.663, 24.91], [3.094, 9.946, 21.378], [4.717, 8.62, 22.954], [6.464, 0.975, 24.959], [1.014, 8.33, 20.868], [8.663, 2.472, 16.485], [9.785, 4.808, 17.001], [10.218, 0.541, 17.248], [2.453, 9.373, 16.334], [0.726, 5.494, 17.616], [0.885, 0.168, 14.934], [9.235, 1.334, 14.224], [4.855, 5.709, 19.812], [3.028, 2.107, 18.752], [8.274, 8.221, 13.484], [6.074, 0.792, 15.071], [7.56, 5.627, 16.916], [1.221, 2.19, 19.132], [1.282, 9.45, 19.206], [3.301, 7.04, 17.94], [7.555, 2.835, 17.95], [1.852, 9.242, 14.573], [4.249, 5.772, 15.366], [7.652, 8.659, 16.057], [9.387, 2.057, 12.394], [3.995, 3.646, 18.567], [6.188, 1.483, 17.714], [10.011, 1.568, 15.789], [5.215, 0.704, 16.497], [5.105, 9.466, 16.943], [0.71, 2.722, 15.716], [3.59, 4.247, 11.389], [9.975, 9.927, 21.172]]}, "structure_after_r2SCAN": {"cell_angstrom": [10.5, 10.5, 30.0], "elements": "O O O Si O O Si O O Si Si Si O O Si Si O Si O Si O Si Si Si O O Si O Si O O O Si Si O O Si O O Si O O Si O O O O O O O O O O Si O Si Si O O Si O O O O O O O O Si O O O O O O O Hf Hf Hf Hf Hf Hf O Hf O Hf O O O O Hf O Hf O O O Hf O O Hf O O O O O O Hf Hf O O O O Hf Hf O O O O O O O O O O Hf O O O O O Hf Hf Hf Hf O Hf O Hf O O O O O Hf O O O O Tc O O O Ga O O Ga O O O Ga Tc O O Ga O O Tc Tc O O O O", "tags": "1001000010000011101111011111001000101000010000101111001100011000011101012112222121111112122211222211221111112121212121112122212122112222121212211111111111111111111111111111", "positions_angstrom": [[0.556, 1.585, 11.93], [1.394, 6.51, 7.293], [8.62, 4.161, 5.036], [0.611, 6.675, 10.911], [8.257, 10.079, 8.575], [5.277, 7.773, 5.507], [3.845, 8.242, 6.075], [9.301, 0.424, 6.474], [5.62, 8.558, 9.631], [4.896, 7.31, 8.786], [1.675, 0.043, 8.661], [8.517, 4.153, 8.164], [9.757, 8.275, 7.207], [2.667, 0.768, 7.624], [7.022, 9.48, 9.704], [6.734, 1.7, 10.756], [5.67, 2.422, 11.786], [6.628, 7.547, 6.361], [4.363, 6.202, 9.804], [1.91, 0.807, 11.679], [4.01, 2.292, 9.756], [7.414, 8.074, 14.521], [4.367, 3.67, 6.078], [4.47, 7.241, 13.993], [8.049, 8.737, 10.703], [-0.008, 5.215, 11.184], [8.874, 4.988, 11.192], [10.342, 7.79, 11.824], [2.022, 5.938, 5.91], [6.277, 7.185, 7.928], [3.228, 8.312, 14.2], [3.202, 4.806, 5.944], [3.911, 0.792, 6.614], [8.727, 9.536, 7.125], [6.545, 2.577, 9.374], [3.847, 7.892, 7.679], [8.703, 7.867, 11.867], [3.892, 2.138, 5.656], [4.679, 3.568, 7.668], [0.535, 7.675, 8.013], [0.061, 2.708, 6.204], [8.665, 3.814, 12.252], [7.195, 4.681, 5.706], [7.486, 8.92, 6.293], [1.434, 8.998, 8.257], [0.747, 5.16, 5.194], [3.806, 2.016, 15.845], [3.81, 9.864, 5.833], [0.14, 7.062, 9.426], [6.217, 0.239, 10.318], [5.844, 8.086, 14.103], [3.127, 1.78, 12.121], [7.202, 4.192, 7.244], [10.064, 4.243, 5.855], [8.155, 6.343, 11.733], [3.663, 5.898, 11.254], [5.148, 2.332, 8.596], [7.341, 6.294, 5.645], [0.371, 0.977, 8.46], [4.142, 2.74, 11.308], [2.102, 0.155, 10.216], [2.702, 7.331, 5.321], [9.688, 4.899, 7.306], [8.979, 2.593, 8.28], [5.714, 4.137, 5.228], [2.191, 6.568, 11.168], [4.392, 6.609, 12.505], [8.369, 4.752, 9.657], [9.943, 1.676, 7.328], [8.184, 1.35, 11.271], [5.21, 1.019, 7.609], [6.485, 4.651, 17.047], [10.005, 1.561, 24.618], [3.854, 0.997, 18.323], [6.936, 7.846, 20.526], [1.256, 3.954, 22.603], [3.008, 5.371, 23.084], [1.256, 2.708, 24.19], [8.262, 7.953, 24.194], [4.35, 5.973, 17.122], [6.508, 5.372, 23.083], [8.316, 6.39, 19.988], [5.903, 7.235, 17.058], [8.152, 9.476, 20.503], [2.132, 5.458, 16.459], [10.295, 1.253, 19.114], [8.142, 7.15, 18.136], [8.267, 9.202, 22.611], [8.467, 2.071, 18.868], [1.258, 6.482, 22.803], [10.009, 10.617, 23.096], [1.259, 9.203, 22.61], [1.067, 4.101, 20.474], [9.883, 5.209, 21.0], [10.012, 9.249, 24.573], [3.007, 9.251, 24.566], [8.257, 2.706, 24.188], [3.005, 4.004, 24.559], [4.971, 9.359, 19.142], [4.736, 4.363, 20.303], [10.006, 4.002, 24.564], [4.756, 1.233, 22.8], [9.721, 7.92, 20.374], [0.593, 8.311, 14.522], [6.522, 10.611, 21.014], [2.879, 5.047, 21.008], [4.724, 7.94, 20.524], [3.091, 9.483, 17.895], [4.759, 6.486, 22.795], [0.904, 5.527, 18.951], [6.505, 4.003, 24.554], [2.726, 7.951, 20.398], [3.005, 10.619, 23.093], [6.842, 8.905, 17.519], [3.012, 6.808, 24.612], [6.778, 5.124, 20.982], [8.259, 1.229, 22.804], [10.103, 2.628, 20.688], [7.9, 6.62, 15.023], [8.161, 9.932, 18.63], [3.007, 1.563, 24.615], [0.59, 7.732, 17.254], [1.255, 1.231, 22.806], [4.754, 3.959, 22.6], [6.507, 10.62, 23.092], [6.122, 2.714, 20.218], [6.509, 6.809, 24.611], [8.313, 4.556, 19.006], [8.263, 3.954, 22.602], [8.26, 6.482, 22.8], [8.083, 3.325, 20.556], [4.715, 0.947, 20.245], [4.756, 2.709, 24.184], [4.76, 7.955, 24.19], [10.008, 6.807, 24.616], [10.009, 5.369, 23.088], [2.022, 9.97, 12.668], [1.259, 7.954, 24.195], [3.527, 2.647, 20.312], [6.51, 9.251, 24.564], [3.165, 10.531, 21.037], [4.758, 9.208, 22.608], [6.505, 1.562, 24.613], [1.028, 8.883, 20.53], [8.774, 3.023, 16.228], [9.839, 5.381, 16.611], [10.26, 1.0, 16.988], [2.459, 9.848, 16.103], [0.744, 6.056, 17.273], [0.8, 0.429, 14.672], [9.176, 1.555, 14.072], [4.879, 6.27, 19.543], [3.047, 2.634, 18.433], [8.306, 8.55, 13.277], [6.012, 1.118, 14.581], [7.493, 6.12, 16.68], [1.246, 2.719, 18.802], [1.298, 10.04, 18.917], [3.31, 7.571, 17.654], [7.58, 3.307, 17.66], [1.755, 9.485, 14.416], [4.364, 6.11, 15.147], [7.612, 9.131, 15.775], [9.413, 2.186, 12.202], [3.975, 4.196, 18.267], [6.309, 1.909, 17.198], [10.016, 1.994, 15.531], [5.24, 1.145, 16.052], [5.08, 9.944, 16.606], [0.772, 3.057, 15.275], [3.709, 4.299, 11.487], [10.001, 10.49, 20.858]]}, "run_times": ["melt and quench of 2 cells with the learned potential PET-MAD, 64 runs (172 atoms): 3,094 to 6,171 s each on 4 vCPUs (AMD EPYC, Intel Xeon).", "r²SCAN relaxation, 128 runs (172 atoms): 133 to 1,219 s each on 16 vCPUs (AMD EPYC, Intel Xeon).", "HSE06 single point, 4 runs (172 atoms): 680 to 1,584 s each on 16 vCPUs (AMD EPYC, Intel Xeon)."]}